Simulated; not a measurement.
{"formula": "YB6", "space_group": "Pm-3m", "property": "the elastic constants, and the bulk, shear and Young's moduli, in a hybrid", "method": {"name": "small strains in a hybrid, starting from the crystal as relaxed in r²SCANh", "program": "dft", "run_in": "r²SCANh", "as_run": ["The DFT code strained the relaxed crystal in r²SCANh. Its stresses are corrected for a coarse k-mesh by runs of r²SCAN. r²SCAN has next to no gap there, so that correction is rough. With unscreened exchange a metal's shear constants may be further off."], "in_general": "The crystal is strained slightly along each independent direction, in the hybrid that relaxed it and its own magnetic order. Each cell's atoms are relaxed on a coarse k-mesh, and r²SCAN's change of stress on a fine one corrects for that, except in a magnetic or correlated insulator, or where a strain nearly closes r²SCAN's gap. The moduli are Hill's means at 0 K. The DFT code relaxes the crystal and each strained cell's atoms, and gives the stresses. Our own scripts combine them and fit the constants.", "caveats": ["Those differ slightly, which adds to the error of any difference between the runs, and can by itself fail a check."]}, "caution": "Some of these results are doubtful; see the notes after them.", "structure": {"cell": {"a": 4.085}, "sites": [["Y", "1a", 0, 0, 0], ["B", "6f", 0.1993, 0.5, 0.5]], "relaxed_in": "r²SCANh", "starting_structure": "a calculated one from the Materials Project"}, "values": {"bulk_modulus_in_GPa": 182, "shear_modulus_in_GPa": 84, "Young's_modulus_in_GPa": 219}, "notes_on_the_results": {"notes": ["The DFT code strained the relaxed crystal in r²SCANh. Its stresses are corrected for a coarse k-mesh by runs of r²SCAN. r²SCAN has next to no gap there, so that correction is rough. With unscreened exchange a metal's shear constants may be further off.", "Elastic constants in GPa (atoms relaxed under strains of about 2%): C₁₁ = 488, C₁₂ = 28.8, C₄₄ = 36.4.", "A polycrystal, by Hill's mean: bulk modulus 182 GPa, shear modulus 84.2 GPa, Young's modulus 219 GPa, Poisson's ratio 0.30. The crystal is so anisotropic that the mean is only a rough guide, since Reuss's and Voigt's bounds put the shear modulus between 54.8 and 114 GPa.", "With 500 k-points on the coarse mesh in place of 256, the bulk and shear moduli are 182 and 85.5 GPa, and single strains' stiffnesses move by up to 4%.", "Held at the hybrid's lattice and not its own, and with its atoms relaxed, r²SCAN gives a bulk modulus of 182 GPa and a shear modulus of 86.9 GPa."], "on_the_method": {"caveats": ["With 500 k-points on the coarse mesh in place of 256, the bulk and shear moduli are 182 and 85.5 GPa, and single strains' stiffnesses move by up to 4%."]}}, "run_times": {"this_calculation": ["r²SCAN relaxation in a fixed cell for the elastic constants, 3 runs (7 atoms, 17×17×17 k-mesh): from 4 s (3 steps) to 34 s (5 steps) on 16 vCPUs, summing to 60 s.", "r²SCANh relaxation in a fixed cell for the elastic constants, 2 runs (7 atoms, 256 k-points, 3 steps): 50 to 61 s each on 16 vCPUs.", "r²SCAN single point for the elastic constants, 4 runs (7 atoms): from 4 s (500 k-points) to 6 s (256 k-points) on 4 vCPUs, summing to 20 s.", "r²SCAN single point for the elastic constants, 2 runs (7 atoms, 17×17×17 k-mesh): 5 to 7 s each on 16 vCPUs.", "r²SCANh single point for the elastic constants, 2 runs (7 atoms, 500 k-points): 23 to 37 s each on 16 vCPUs.", "Together these used 66 vCPU-minutes."]}}